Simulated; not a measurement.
{"material": "rutile TiO₂ with 2 Sc for Ti and 1 O vacancy in 8 formula units, in the lowest arrangement found, stress-free", "wanted": "its energy against competing phases", "series": ["rutile TiO₂ with 2 M for Ti and 1 O vacancy in 8 formula units, in the lowest arrangement found, stress-free: M changes", "rutile TiO₂ with n times 2 Sc for Ti and 1 O vacancy, in the lowest arrangement found, stress-free: the share changes", "rutile TiO₂ with 2 Sc for Ti in 8 formula units, made neutral, in the lowest arrangement found, stress-free: what makes it neutral changes"], "method": "Plane-wave PAW DFT in VASP 6.6.1 (a patched build, r10 and r13), at 0 K and without spin, in a neutral periodic cell, Ti₆Sc₂O₁₅. It has a cutoff of 600 eV, mostly the GW potentials, a correction for Pulay stress, and 16 k-points, moved a quarter of a step off Γ. The learned potential PET-MAD relaxed all 16 distinct arrangements of the added and missing atoms. It then searched for distortions from 190 shaken starts, and PBEsol relaxed its lowest minimum. The arrangements had two searches, of which the second and longer favoured symmetric ones, and replaced the first only if PBEsol put it 3 meV per formula unit lower. As the cell repeats, its added Sc atoms form endless sheets of sites under 4.7 Å apart. Each functional relaxed the atoms and the lattice itself, and went on downhill wherever a vibration at Γ was unstable, alone or with a strain, whose stiffness was taken from the learned potential. So only distortions with this cell's period were tried. Each other phase has its own search and relaxations, in a cell and on a k-mesh of its own. The α-PbO₂-type and brookite cells had no test of their vibrations in DFT. For the brookite cell, each functional relaxed PBEsol's lowest form and at least one other, which PBEsol put within 20 meV per formula unit of its lowest, or within 5 meV for each 1% less volume, and which was over 2% denser or the first search's lowest. Each kept its own lowest that was still that phase. In r²SCAN+rVV10 and the LDA the kept form came from a start that PBEsol had put higher. The other functionals then relaxed each such form too, and took it if it was lower and still that phase. Since the functionals then had different forms of the α-PbO₂-type cell, r²SCAN+rVV10, PBEsol and the LDA each relaxed another functional's form too. That gave no minimum of this phase over 0.5 meV per formula unit below the one that each functional already had, which may be such a form itself. HSE06's energies are for the r²SCAN+rVV10 structures, as PBEsol's on a fine k-mesh plus the hybrid's change from it on a coarse one. For the brookite cell it has the lower of two: on the form that r²SCAN+rVV10 kept, and on that functional's relaxation of the one that PBEsol had chosen.", "definitions": "A formula unit is that of the undoped host, TiO₂, with its share of any added or missing atoms. Energies have no zero-point or thermal part, and no surfaces. A cell's framework is the bonds of the cations on Ti's sites, up to 1.3 times each one's mean length. The cell counts as its phase while it keeps most of the ideal framework's bonds, gains few others, and keeps roughly its shape, so it may be tilted, distorted, or rebuilt around a dopant. Coordinations are Hoppe's effective ones.", "known_errors": ["Against measurements, where the first method is judged by marks that were set beforehand.", "The enthalpy from undoped rutile to anatase, brookite and α-PbO₂-type TiO₂, in r²SCAN+rVV10, PBEsol, the LDA and HSE06: 3 changes are off by 169%, 287%, 240% and 305% of their mean size (mark 50%); the sign is right in 0, 0, 0 and 0 of 3 (mark 100%). That misses.", "Every method here puts undoped anatase, brookite and α-PbO₂-type TiO₂ below rutile, though all three are measured to lie above it.", "In four cases, finer k-meshes moved these energies by up to 1.5 meV per formula unit (6% of that difference), and HSE06's by up to 4 meV (1% of that one).", "A doped cell is one arrangement, and not an average over them. So the arrangement, and the cell's shape, can decide the sign of a change, and of a trend with the share.", "The learned potential slightly favours polar forms. Of the first 135 cells that were searched again from another seed, two ended lower, by 1 and 4 meV per formula unit. "], "doubts": ["Some of these results are doubtful; see the notes after them."], "the anatase phase's energy over the rutile one's, in meV per formula unit": {"r²SCAN+rVV10": -35.4, "PBEsol": -40.7, "LDA": -34.5, "HSE06": -23.9, "methods_agree_on_the_sign": "yes"}, "the α-PbO₂-type phase's energy over the rutile one's, in meV per formula unit": {"r²SCAN+rVV10": -14.9, "PBEsol": -14.4, "LDA": -59.7, "HSE06": 33.5, "methods_agree_on_the_sign": "no"}, "the brookite phase's energy over the rutile one's, in meV per formula unit": {"r²SCAN+rVV10": 4.2, "PBEsol": -31.3, "LDA": -4.1, "HSE06": -65.1, "methods_agree_on_the_sign": "no"}, "changes": {"from": "rutile TiO₂, stress-free", "the anatase phase's energy over the rutile one's, in meV per formula unit": {"r²SCAN+rVV10": -31.1, "PBEsol": 22.1, "LDA": 0.1, "HSE06": 67.4, "methods_agree_on_the_sign": "no"}, "the α-PbO₂-type phase's energy over the rutile one's, in meV per formula unit": {"r²SCAN+rVV10": 11.7, "PBEsol": 8.0, "LDA": -31.2, "HSE06": 39.7, "methods_agree_on_the_sign": "no"}, "the brookite phase's energy over the rutile one's, in meV per formula unit": {"r²SCAN+rVV10": 19.9, "PBEsol": 10.0, "LDA": 27.3, "HSE06": -24.3, "methods_agree_on_the_sign": "no"}}, "each_phase_in_r²SCAN+rVV10": {"rutile": {"space_group": "Imm2", "a_b_c_A": [4.64, 4.64, 3.057], "volume_per_formula_unit_A3": 32.84, "mean_bond_A_and_coordination": {"Ti": [1.913, 5.2], "Sc": [2.101, 6.0]}, "framework's_bonds": {"ideal": 45, "lost": 0, "new": 0}, "largest_shift_from_an_ideal_site_A": 0.41, "HSE06_gap_eV": 3.93}, "anatase": {"space_group": "P1", "a_b_c_A": [3.406, 3.649, 10.757], "volume_per_formula_unit_A3": 32.18, "mean_bond_A_and_coordination": {"Ti": [1.9, 4.8], "Sc": [2.108, 6.2]}, "framework's_bonds": {"ideal": 45, "lost": 3, "new": 2}, "largest_shift_from_an_ideal_site_A": 1.34, "HSE06_gap_eV": 4.56}, "α-PbO₂-type": {"space_group": "P1", "a_b_c_A": [4.914, 5.147, 4.95], "volume_per_formula_unit_A3": 30.84, "mean_bond_A_and_coordination": {"Ti": [1.935, 5.4], "Sc": [2.127, 6.4]}, "framework's_bonds": {"ideal": 45, "lost": 1, "new": 6}, "largest_shift_from_an_ideal_site_A": 1.1, "HSE06_gap_eV": 4.29}, "brookite": {"space_group": "P1", "a_b_c_A": [9.421, 5.546, 5.333], "volume_per_formula_unit_A3": 34.75, "mean_bond_A_and_coordination": {"Ti": [1.904, 5.1], "Sc": [2.091, 5.9]}, "framework's_bonds": {"ideal": 45, "lost": 1, "new": 0}, "largest_shift_from_an_ideal_site_A": 0.9, "HSE06_gap_eV": 4.57}}, "notes_on_the_results": {"doubts": ["From some starts the learned potential relaxed the anatase cell into another structure, which it put about 76 meV per formula unit lower, so that cell is probably only metastable.", "The anatase cell may be better seen as another phase, since in r²SCAN+rVV10 1 of its Ti's octahedra has twisted into a trigonal prism.", "The anatase cell is partly rebuilt, since its framework has 2 bonds that the ideal phase lacks.", "The anatase cell is at the edge of what counts as that phase, since in r²SCAN+rVV10 and the LDA its bonds or its shape have changed by more than the search itself allowed.", "The α-PbO₂-type cell is partly rebuilt, since its framework has 6 bonds that the ideal phase lacks.", "The α-PbO₂-type cell is at the edge of what counts as that phase, since in r²SCAN+rVV10, PBEsol and the LDA its bonds or its shape have changed by more than the search itself allowed.", "The brookite cell ends in another form in PBEsol than in r²SCAN+rVV10 and the LDA, so their values are for different structures, in which some distances differ by about 1.9 Å or more, even at one volume.", "HSE06's energy for the brookite cell isn't for the form that r²SCAN+rVV10 kept, but for another of that functional's relaxed forms, which HSE06 puts 23 meV per formula unit lower."]}, "run_times": ["a search with the learned potential PET-MAD, 4 runs (23 atoms): 118 to 176 s each on 16 vCPUs (AMD EPYC, Intel Xeon).", "a search with the learned potential PET-MAD, 4 runs (23 atoms): 119 to 235 s each on 32 vCPUs (AMD EPYC).", "PBEsol relaxation in VASP, 18 runs (23 atoms): 66 to 434 s each on 16 vCPUs (AMD EPYC, Intel Xeon).", "PBEsol forces on displaced atoms in VASP, 9 runs (23 atoms): 800 to 1,885 s each on 16 vCPUs (AMD EPYC, Intel Xeon).", "r²SCAN+rVV10 relaxation in VASP, 11 runs (23 atoms): 265 to 1,209 s each on 16 vCPUs (AMD EPYC, Intel Xeon).", "PBEsol permittivity and Born charges by perturbation theory in VASP, 3 runs (23 atoms): 696 to 1,629 s each on 16 vCPUs (AMD EPYC).", "r²SCAN+rVV10 forces on displaced atoms in VASP, 15 runs (23 atoms): 549 to 1,557 s each on 16 vCPUs (AMD EPYC, Intel Xeon).", "LDA relaxation in VASP, 10 runs (23 atoms): 64 to 331 s each on 16 vCPUs (AMD EPYC, Intel Xeon).", "LDA forces on displaced atoms in VASP, 7 runs (23 atoms): 110 to 974 s each on 16 vCPUs (AMD EPYC, Intel Xeon).", "r²SCAN+rVV10 relaxation under constant forces in VASP (23 atoms): 1,292 s on 16 vCPUs (AMD EPYC).", "r²SCAN+rVV10 levels on a fine mesh in VASP (23 atoms): 414 s on 16 vCPUs (AMD EPYC).", "PBEsol relaxation under constant forces in VASP (23 atoms): 232 s on 16 vCPUs (AMD EPYC).", "PBEsol levels on a fine mesh in VASP, 6 runs (23 atoms): 182 to 428 s each on 16 vCPUs (AMD EPYC, Intel Xeon).", "LDA permittivity and Born charges by perturbation theory in VASP (23 atoms): 1,155 s on 16 vCPUs (AMD EPYC).", "LDA relaxation under constant forces in VASP (23 atoms): 183 s on 16 vCPUs (Intel Xeon).", "LDA levels on a fine mesh in VASP (23 atoms): 337 s on 16 vCPUs (AMD EPYC).", "HSE06 single point in VASP, 5 runs (23 atoms): 449 to 900 s each on 32 vCPUs (AMD EPYC, Intel Xeon).", "dielectric-dependent hybrid single point in VASP (23 atoms): 469 s on 32 vCPUs (Intel Xeon).", "a relaxation with the learned potential PET-MAD, 2 runs (23 atoms): 37 to 64 s each on 8 vCPUs (AMD EPYC, Intel Xeon)."]}